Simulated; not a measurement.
{"formula": "CuFeO2", "space_group": "R-3m", "property": "effective masses", "method": {"name": "r²SCAN+U without spin–orbit coupling or phonons, as the bare bands' conductivity masses, averaged over each edge's carriers at 300 K", "program": "The DFT code and BoltzTraP2 26.3.1"}, "notes": ["A carrier's mass is the harmonic mean over directions.", "The distance to the next band is the least at one k-point, among the states within 0.1 eV of the edge.", "The masses are averaged over magnetic domains.", "The moments are held in their order, which a real crystal may have lost at 300 K. Another order, even of nearly the same energy, can halve or double a heavy mass.", "The magnetic cell is 4 times as large as the crystal's primitive cell. That folds the bands, so the next band can be the same one, brought from another wavevector.", "These masses can depend strongly on the U, and with the same U two codes differed by a quarter in one of our tests. Real carriers in such a crystal may hop as small polarons, which are left out.", "The remaining notes are on the crystal's structure and ground state.", "r²SCAN binds monovalent Cu in oxides too weakly against divalent Cu and the metal, by about 0.1 eV for each Cu atom in our test against measurement. So it makes Cu₂O unstable against CuO and Cu, though the real one is stable.", "In our tests on oxides, the gap in r²SCAN with a U missed measured ones by 0.5 eV on average, and was about as often too wide as too narrow.", "r²SCAN+U can choose the wrong magnetic order, or give one to a crystal that really has none."], "caution": "Some of these results are doubtful; see the notes after them.", "structure": {"cell": {"a": 3.039, "c": 17.134}, "sites": [["Cu", "3a", 0, 0, 0], ["Fe", "3b", 0, 0, 0.5], ["O", "6c", 0, 0, 0.1066]], "relaxed_in": "r²SCAN+U (U = 2.5 eV on Fe)", "starting_structure": "a measured one from the Crystallography Open Database"}, "values": {"electron_mass_mₑ": 1.8, "electron_masses_by_direction_mₑ": {"in the ab plane": 1.6, "along c": 2.4}, "electron_density_of_states_mass_mₑ": 2.7, "effective_density_of_conduction_states_at_300_K_per_cm3": 1.1e+20, "distance_to_the_next_conduction_band_of_its_spin_eV": 0.07, "hole_mass_mₑ": 3.6, "hole_masses_by_direction_mₑ": {"in the ab plane": 2.8, "along c": 8.9}, "hole_density_of_states_mass_mₑ": 12, "effective_density_of_valence_states_at_300_K_per_cm3": 1e+21, "distance_to_the_next_valence_band_of_its_spin_eV": 0.0}, "ground_state": {"method": "r²SCAN+U", "program": "dft", "energy_above_hull_meV_per_atom": 12, "magnetic_order": "antiferromagnetic"}, "notes_on_the_results": {"notes": ["The gap of these bands, 0.93 eV, is well under HSE06's, 1.69, but HSE06 can overstate the gaps of such compounds, so either may be the nearer.", "The remaining notes are on the crystal's structure and ground state.", "In its magnetic order, a distortion strains the crystal by up to 0.2%, which is averaged out in the structure that is given."], "on_the_method": {"known_error": "We have no test on magnets or on bands as narrow as its holes', whose masses depend strongly on the functional and the U, and whose real carriers often hop as small polarons."}}, "run_times": {"this_property": ["r²SCAN+U single point with band energies, 6 runs (16 atoms, 256 k-points, spin-polarised): from 15 s (bands at 1 k-point) to 51 s (bands at 320 k-points) on 16 vCPUs (AMD EPYC), summing to 3.5 min.", "BoltzTraP2, band interpolation and Boltzmann transport (16 atoms, 14 bands, 611 irreducible k-points): 11 s on 4 vCPUs (AMD EPYC).", "Together these used 57 vCPU-minutes."]}}